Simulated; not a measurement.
{"formula": "Ti3Sn", "space_group": "Cmcm", "property": "Mössbauer parameters", "of": {"nucleus": "119Sn"}, "method": {"name": "r²SCAN", "program": "dft", "known_error": "In our tests its isomer shifts missed 27 measured ones by 0.12 mm/s on average, and its splittings were typically a quarter off, and too large for tin(II)."}, "notes": ["The parameters are for atoms at rest. The splitting has the sign of eQVzz, for the excited nucleus's tabulated quadrupole moment Q of −132 mb (Stone, IAEA, INDC(NDS)-0833, 2021).", "The hyperfine field rests on the calculated magnetic order, leaves out its orbital and dipolar parts, and isn't given as a value. At Sb in Pd₂MnSb it was 15% too large (Phys. Rev. C 13, OSTI 7362589).", "The isomer shift is against CaSnO₃ or SnO₂, from the density at the nucleus by a straight line that is fitted to measured shifts. How well it ranks similar crystals hasn't been tested.", "Spin–orbit coupling is left out, which can move the gradients at and beside Sn. In our tests it moved some heavy elements' by next to nothing, and Bi's in Bi₂Se₃ by over half.", "The gradients are those of the magnetic state, whose order, uneven filling of the orbitals or slight distortion can give a site a gradient or an asymmetry that the structure's symmetry forbids.", "The remaining notes are on the crystal's structure and ground state.", "r²SCAN can give a metal moments that are too large, or that the real one lacks, and can choose the wrong order."], "caution": "The crystal's structure or ground state is in some doubt; see the notes after the results.", "structure": {"cell": {"a": 5.736, "b": 10.628, "c": 4.739}, "sites": [["Ti", "4c", 0, 0.1826, 0.25], ["Ti", "8g", 0.2365, 0.9283, 0.25], ["Sn", "4c", 0, 0.6667, 0.25]], "relaxed_in": "r²SCAN", "starting_structure": "a calculated one from the Materials Project"}, "values": {"sites": {"Sn": {"isomer_shift_mm_per_s": 1.51, "quadrupole_splitting_mm_per_s": -0.24, "Vzz_1e21_V_per_m2": 2.86, "asymmetry": 0.01, "Vzz_axis": "along b", "contact_hyperfine_field_T": null}}}, "ground_state": {"method": "r²SCAN", "program": "dft", "energy_above_hull_meV_per_atom": 5, "magnetic_order": "antiferromagnetic"}, "notes_on_the_results": {"notes": ["At Sn the calculation gives a contact hyperfine field of zero.", "By Löwdin's projections, Sn's valence shell holds 1.38 s and 3.43 p electrons, of which the p orbital along the axis of Vzz holds 1.13 electrons, and the two across it 1.15 each on average. These counts move charge from anions to cations, so they compare only between sites with like neighbours, and to about 0.03 electron. So small an imbalance says little about the gradient. In a few test crystals an s electron was worth about +3.6 mm/s of shift, and a p electron −0.4.", "The remaining notes are on the crystal's structure and ground state.", "The crystal lies 5 meV per atom above another structure of this formula, one built by analogy in space group Pm-3n.", "In its magnetic order, a distortion strains the crystal by up to 0.9% and shifts atoms by up to 0.08 Å, which is averaged out in the structure that is given."]}, "run_times": {"this_property": ["r²SCAN single point with electric field gradients, 2 runs (16 atoms, spin-polarised): 1.7 min (700 k-points) and 2.2 min (320 k-points) on 16 vCPUs.", "r²SCAN single point (16 atoms, 384 k-points, spin-polarised): 71 s on 16 vCPUs (AMD EPYC).", "Together these used 82 vCPU-minutes."]}}